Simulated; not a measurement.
{"formula": "MgV2O5", "space_group": "Cmcm", "property": "a calculation that gave no result", "of": {"calculation": "a search for hops in a learned potential", "settings": {"ion": "O", "by": "vacancy"}}, "method": {"name": "a search for hops in a learned potential, for the crystal as relaxed in r²SCAN+U (U = 1 eV on V)", "program": "UPET 0.3.1, and the DFT code"}, "notes": ["The remaining notes are on the crystal's structure and ground state.", "r²SCAN+U can choose the wrong magnetic order, or give one to a crystal that really has none.", "A U can give moments to a compound with one d electron that really has none, as it does the metal SrVO₃, and VO₂, whose ions really pair."], "structure": {"cell": {"a": 3.673, "b": 9.99, "c": 11.019}, "sites": [["Mg", "4c", 0, 0.1114, 0.25], ["V", "8f", 0, 0.1998, 0.5971], ["O", "4c", 0, 0.6982, 0.25], ["O", "8f", 0, 0.0408, 0.6273], ["O", "8f", 0, 0.2363, 0.078]], "relaxed_in": "r²SCAN+U (U = 1 eV on V)", "starting_structure": "a calculated one from the Materials Project"}, "ground_state": {"method": "r²SCAN+U", "program": "dft", "energy_above_hull_meV_per_atom": 20, "magnetic_order": "antiferromagnetic"}, "notes_on_the_results": {"notes": ["No barrier is given for O by vacancies, since the search in the learned potential failed to reach the saddle of a hop that may decide the barrier. So DFT had no sound path to calculate. The search ran in the learned potential PET-OMat, in a supercell of 96 atoms that repeats every 10.5 Å, with the crystal's lattice held. The vacancy and its saddles were then relaxed again in a cell of 288 atoms (13.8 Å), whose energies are given. The potential has no notion of charge. The vacancy is split, with one O between two empty sites, O2 and O2, that lie 2.70 Å apart (that O has 1 Mg at 1.93 Å and 2 V at 1.95 Å). It is 0.12 eV higher when spread out, with 3 O atoms off their sites in place of 4, whose sites span 8.25 Å; 1.18 eV higher when split, with one O between two empty sites, O2 and O2, that lie 3.67 Å apart (that O has 2 V at 1.93 Å and 1 O at 2.49 Å); 2.20 eV higher at O3; and 2.76 eV higher at O1. A plain vacancy at O2 isn't stable. Energies are counted from the vacancy's lowest form. The vacancy's lowest hops are one from the split form on O2/O2 to the spread-out form on O2/O2/O2/O2, in which 2 atoms move together, by 1.07 and 0.95 Å, with its saddle at 0.12 eV; one from the split form on O2/O2 to the split form on O2/O2, in which 2 atoms move, but not in step, by 1.90 and 1.85 Å, at 1.18 eV; one from the split form on O2/O2 to O3, in which 2 atoms move, but not in step, by 2.94 and 1.85 Å, at 2.36 eV; one from the split form on O2/O2 to O3, in which 2 atoms move together, by 2.94 and 1.40 Å, at 2.42 eV; one from the split form on O2/O2 to O1, in which 2 atoms move, but not in step, by 2.94 and 1.85 Å, at 2.81 eV. Of 40 candidate hops, 10 were followed to a saddle. As the potential relaxes them, without DFT, the hops that it followed to a saddle cross the crystal along a at 1.18 eV, which is at best an upper limit. That figure doesn't count as a value. Halfway along, and roughly relaxed by the potential in the smaller cell, one hop whose saddle wasn't reached lies at 0.18 eV (though its saddle is probably over 0.37). The search broke down there, so that is no result. Its band had its highest image at 10.21 eV when given up, which is no result either. Every barrier, place, length and energy here, but the perfect crystal's, comes from structures that the learned potential relaxed and DFT didn't. Fixed settings of the search for hops, unless a run says otherwise: BFGS relaxes the defect's forms to 0.015 eV/Å or for 150 steps, whichever comes first. Each hop is first relaxed halfway along, in up to 5 of the roomiest ways past the atoms in between. Only hops that may bear on a barrier, and a few more, get a band, by one of those ways. Another way gets one only if its middle lies below that band's top, so a lower way can be missed. A band starts with 5 to 9 images between its ends, and has springs of 1 eV/Å² and the improved tangent. FIRE moves it to 0.3 eV/Å or for 25 steps, and then, with its top image climbing and looser limits for the others, to 0.04 eV/Å or for 80 steps. A band that passes a resting place is split there. A top image that hasn't settled is then moved on its own, by BFGS. A hop is given up if its ends relax to other places, if over 0.12 eV/Å is left on its top image, or if an atom jumps over 2.2 Å between images. In a larger cell BFGS relaxes each form and saddle to 0.01 eV/Å or for 110 steps, with a saddle kept from moving along its band. Any band still running 120 minutes into the search is stopped, and so is any relaxation at 180 minutes. Within one search, any second potential only recalculates the energies, with no atom moved, and its figures aren't given here."]}, "run_times": {"this_calculation": ["The learned potential PET-OMat, relaxations and nudged elastic bands for a vacancy's hops, then single points of the smaller cell in MACE-MPA-0 (95 atoms, at least 10 paths, minima and saddles relaxed again with 287 atoms): 62 min on 16 vCPUs (AMD EPYC)."]}}